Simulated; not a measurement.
{"formula": "Zr3Rh2Au3", "space_group": "P-62m", "property": "optical response and colour of a metal", "method": {"name": "r²SCAN", "program": "dft", "known_error": "In our tests on 21 metals, its reflectance near 633 nm missed the measured one by 4 percentage points in the median, but by 19 to 28 in copper, TiN and AuAl₂, and in an earlier test by 38 in VN."}, "notes": ["The spectrum is that of independent particles, without local fields or spin–orbit coupling. The free electrons' damping isn't calculated, but taken as 0.1 eV. The transitions between bands are smeared by 0.1 eV, and their lifetimes, which would smooth peaks and dips, are left out.", "A reflectance is a flat surface's at normal incidence, and the colour is that of its mirror reflection in daylight. They and ε are means over polarisations. The film is free-standing and has that mean ε, and the sunlight is AM1.5G. The sphere is far smaller than the wavelength, and a value for a range is a mean over photon energy. The dip is the lowest clear local minimum from 390 to 750 nm, and its place is only rough.", "r²SCAN puts the filled d bands of Au too high, so any transitions from them begin too low, in a true metal by some tenths of an eV.", "The lowest plasmon is taken as the first energy at which ε₁ rises through zero with an ε₂ under 2, or under 5 if that zero is sharp. The strongest peak of energy loss can lie far higher. Over 8 eV ε₁ often grazes zero, so the plasmon can be many eV wide, and another zero could have counted. Its energy hasn't been tested against measurement."], "structure": {"cell": {"a": 7.204, "c": 3.279}, "sites": [["Zr", "3f", 0.4123, 0, 0], ["Rh", "2d", "1/3", "2/3", 0.5], ["Au", "3g", 0.7705, 0, 0.5]], "relaxed_in": "r²SCAN", "starting_structure": "a calculated one from the Alexandria database"}, "values": {"unscreened_plasma_energy_of_free_electrons_eV": 3.52, "least_unscreened_plasma_energy_over_polarisations_eV": 2.87, "polarisation_of_plasmon_and_onset": "along c", "lowest_plasmon_eV": 11.87, "interband_onset_eV": null, "reflectance_percent": {"450 nm": 50, "550 nm": 41, "633 nm": 55, "650 nm": 56}, "permittivity_at_633_nm": {"ε1": -2.9, "ε2": 17}, "dip_in_reflectance": {"wavelength_nm": 550, "reflectance_percent": 41}, "interband_ε2": {"0.5 eV": 66, "0.75 eV": 46, "1 eV": 43, "1.25 eV": 40, "1.5 eV": 23, "2 eV": 16, "3 eV": 17, "5 eV": 10}, "plasmonic_quality_−ε1/ε2_at_633_nm": 0.17, "colour_CIELAB": {"L*": 73, "a*": 10, "b*": -4, "C*": 11}, "sunlight_absorbed_by_an_opaque_piece_percent": 43, "daylight_through_a_10_nm_film_percent": 32, "width_of_hyperbolic_range_eV": 0.0, "absorption_of_a_small_sphere_in_water_um2_per_um3": {"400 to 700 nm": 14, "700 to 1350 nm": 4.9}, "mean_interband_ε2_from_800_to_2500_nm": 41}, "ground_state": {"method": "r²SCAN", "program": "dft", "energy_above_hull_meV_per_atom": 8, "magnetic_order": "none"}, "notes_on_the_results": {"notes": ["The free electrons' plasma energy is 3.52 eV (2.9 across c and 4.5 along c). The plasmon is given for light polarised along c, where the crystal conducts best. That polarisation's ε₁ first rises through zero at 1.02 eV, but with an ε₂ of 41 that is too damped to count as a plasmon. The lowest zero that is sharp, or has little loss, is the plasmon at 11.87 eV.", "Up to 8 eV, the mean ε₂ of the transitions between bands has a local peak of 19 at 2.8 eV. For light polarised along c, the ε₂ of the transitions between bands is already over 1 at 0.3 eV, the lowest energy that is looked at, so no onset is given. A clear window, in which it stays under 1 just above the plasmon, is looked for only where the plasmon lies under 5 eV.", "At 633 nm, depending on the polarisation, it reflects 53% across c and 59% along c, a contrast of 6 points.", "Between 0.5 and 5 eV, a small sphere of it in water absorbs with its most prominent peak at 2.15 eV, where its cross-section for each volume is 17 μm² per μm³ and ε is −0.96 + 11i for the polarisation that absorbs most. By 5 eV that cross-section has risen further, to 47. The sphere's plasmon needs ε₁ near −3.5 and a small ε₂.", "From 4.69 eV to 5.22 eV, ε₁ is negative for one polarisation and positive for another, and that is the widest of several such stretches. But to count as hyperbolic it has to be larger in size than ε₂ in both, and no such range is 0.05 eV wide. Within that stretch it comes nearest at 4.80 eV, where ε is 0.57 + 9.9i across c and −0.91 + 11i along c."]}, "run_times": {"this_property": ["r²SCAN single point with independent-particle optics (8 atoms, 468 k-points, 135 bands, k·p interpolation between the k-points): 90 s on 4 vCPUs (AMD EPYC)."]}}